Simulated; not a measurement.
{"formula": "CaAg4In8", "space_group": "I4/mmm", "property": "plasma frequency and Fermi velocity", "method": {"name": "r²SCAN", "program": "The DFT code and BoltzTraP2 26.3.1", "known_error": "In our tests on 28 metals, its plasma frequencies missed the measured ones by 13% in the median and were mostly too high, most of all in the magnets Fe and FeSn, at 1.7 and 2.6 times the measured."}, "notes": ["BoltzTraP2 interpolated the bands from 1188 irreducible k-points. The sums over the Fermi surface are at 300 K, without spin–orbit coupling. The plasma frequency is Drude's, unscreened. All electrons are taken to have one mean free path λ, which isn't calculated. Correlations that make electrons heavier are left out."], "structure": {"cell": {"a": 10.023, "c": 5.873}, "sites": [["Ca", "2a", 0, 0, 0], ["Ag", "8f", 0.25, 0.25, 0.25], ["In", "8i", 0.3452, 0, 0], ["In", "8j", 0.2848, 0.5, 0]], "relaxed_in": "r²SCAN", "starting_structure": "a calculated one from the Alexandria database"}, "values": {"plasma_frequency_eV": 5.21, "rms_fermi_velocity_1e5_m_per_s": 8.71, "resistivity_times_mean_free_path_1e-16_ohm_m2": 17.1, "lowest_plasma_frequency_eV": 5.2, "highest_plasma_frequency_eV": 5.23, "resistivity_times_mean_free_path_along_best_axis_1e-16_ohm_m2": 16.5, "resistivity_times_mean_free_path_along_worst_axis_1e-16_ohm_m2": 17.3}, "ground_state": {"method": "r²SCAN", "program": "dft", "energy_above_hull_meV_per_atom": 45, "magnetic_order": "none"}, "notes_on_the_results": {"notes": ["The plasma frequency is 5.20 eV in the ab plane and 5.23 along c, with a root mean square of 5.21. On their own k-mesh, these sums have 0.31 states per eV and atom at the Fermi level.", "The resistivity times λ is 17.3 × 10⁻¹⁶ Ω m² in the ab plane and 16.5 along c, with a harmonic mean of 17.1."]}, "run_times": {"this_property": ["r²SCAN single point with band energies (13 atoms, 160 k-points, bands at 36 k-points): 23 s on 4 vCPUs (AMD EPYC).", "r²SCAN single point with band energies, 8 runs (13 atoms, 160 k-points): from 17 s (bands at 84 k-points) to 69 s (bands at 1,188 k-points) on 16 vCPUs, summing to 4.8 min.", "BoltzTraP2, band interpolation and Boltzmann transport, 5 runs (13 atoms, 9 bands): from 8 s (36 irreducible k-points) to 15 s (1,188 irreducible k-points) on 4 vCPUs (AMD EPYC), summing to 52 s.", "Together these used 82 vCPU-minutes."]}}